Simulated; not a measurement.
{"fragment": "CH3NC(CH3)NCH2", "formula": "C4H8N2", "face": "NiSi(010)", "about": "Part of a network of reactions for the thermal atomic layer deposition of NiSi on itself. The slab was cut from the crystal at rev-vdW-DF2's lattice (a = 5.156, b = 3.364, c = 5.600 Å), and is 6.7 Å thick, with its lowest 40% of atoms held and Ni and Si outermost. In rev-vdW-DF2 its surface energy is 16% above that of the lowest face that was tried, (111), at chemical potentials midway between those of the film's equilibria with its two neighbouring solids. In rev-vdW-DF2's tests of this slab with Cl, CO and an adatom, a finer k-mesh than the energies' moved an energy of adsorption by up to 0.01 eV (0.9%), a wider cell (where the site was the same) by 0.05 eV (3.9%), and more held layers by 0.03 eV (2.3%), where the percentages are of those energies' mean size. Large adsorbates in the wide cell also shift the top atoms sideways, by up to 0.5 Å, which those tests don't cover. ", "method": "Plane-wave PAW DFT. rev-vdW-DF2 made the structures and vibrations, from starts that learned potentials proposed, and r²SCAN+rVV10, optB88-vdW and RPBE are single points on those structures. optB88-vdW is close kin to rev-vdW-DF2, so their agreement shows little, and RPBE has no dispersion, so it binds large fragments too weakly. A star marks what is adsorbed. Each fragment is alone in its cell on a clean face, where a film that grows is crowded and rough. Energies are electronic, with no zero-point energy unless they say so. The slab is Ni40Si40, with its lowest 32 atoms held, in a cell of 1.16 nm² by 25 Å, with a dipole correction. Its k-mesh is 2×2 shifted for structures and 3×3 shifted for energies, which are extrapolated from a Gaussian smearing of 0.2 eV. Each energy had a search for lower electronic states. rev-vdW-DF2's also tested for a magnet, and the other methods have spin only where it found one. Free molecules and solids were relaxed in rev-vdW-DF2 too, in cells and meshes of their own, and each method has one cutoff for them and the slab. Atoms count as bonded within 1.22 times the sum of their covalent radii plus 0.1 Å, and hollows of different stacking aren't told apart. Wavenumbers are with the slab held still, so by the reduced mass the stretch of a bond to one of its atoms is too low, by up to about half where that atom is much the lighter.", "search": "The learned potential PET-MAD relaxed 112 starts, which were made by docking it at random sites. It then tried 96 changes to the lowest. Another learned potential relaxed 144 more starts. DFT relaxed 4 of the proposed structures.", "known_errors": ["Against 9 binding energies of H, O and small molecules on Ru, Rh and Ir, derived from measurements, the mean absolute error was 0.33 eV (29% of the mean size) in rev-vdW-DF2, 0.49 (43%) in r²SCAN+rVV10, 0.33 (29%) in optB88-vdW and 0.29 (25%) in RPBE. In rev-vdW-DF2, all of them were too strong. RPBE's error is mostly that of NH₃ and two alkanes, which it binds too weakly or not at all. In rev-vdW-DF2, 7 differences between them of over 0.2 eV (0.61 on average) were 25% off, and 100% had the right sign. So rev-vdW-DF2 missed our pass mark (0.2 eV and 25%, with differences under 50% off and 85% right in sign). Trends between faces are barely tested. No measured case had a halogen, a precursor or a large ligand, or was on Mo or a compound.", "A random 75 early fragments were searched again, about three times as hard and from another seed. In rev-vdW-DF2 that found a state over 0.1 eV lower (3% of a mean formation energy) in 6 of them, by at most 0.8 eV. The larger ones among them had had about 50 to 65 starts on PET-MAD, where later ones have 112."], "adsorption_energy_eV": {"reaction": "CH3NC(CH3)NCH2(g) → CH3NC(CH3)NCH2*", "rev-vdW-DF2": -3.85, "r²SCAN+rVV10": -4.38, "optB88-vdW": -3.83, "RPBE": -2.4, "range": "1.98 eV, 55% of their mean size (0.55 eV without RPBE)", "signs": "agree"}, "formation_energy_eV": {"reaction": "4 CH4(g) + 2 NH3(g) → CH3NC(CH3)NCH2* + 7 H2(g)", "rev-vdW-DF2": 2.29, "r²SCAN+rVV10": 2.54, "optB88-vdW": 2.19, "RPBE": 4.38, "range": "2.19 eV, 77% of their mean size (0.35 eV without RPBE)", "signs": "agree"}, "desorption": {"about": "Whole, by detailed balance with an ideal gas, assuming that every collision sticks with no barrier, on 15 sites a nm². It may react sooner. The adsorbate's atoms vibrate harmonically on a rigid slab, with imaginary modes and those under 50 cm⁻¹ raised to that, which understates the entropy of what is loosely bound.", "°C": [200, 300, 400], "rev-vdW-DF2_zero_point_change_on_adsorbing_eV": 0.1, "free_energy_of_adsorption_at_10_Pa_eV": {"rev-vdW-DF2": [-2.25, -1.93, -1.61], "r²SCAN+rVV10": [-2.78, -2.46, -2.14], "optB88-vdW": [-2.24, -1.92, -1.6], "RPBE": [-0.81, -0.49, -0.17]}, "log10_rate_constant_per_s": {"rev-vdW-DF2": [-20.0, -13.1, -8.2], "r²SCAN+rVV10": [-25.7, -17.7, -12.2], "optB88-vdW": [-19.9, -13.0, -8.1], "RPBE": [-4.6, -0.4, 2.6], "range": [21.1, 17.3, 14.8], "range_without_RPBE": [5.8, 4.7, 4.1]}}, "in_rev-vdW-DF2": {"bonded": "C to 1 Si; N to 1 Si (×2)", "bonds_to_the_slab_Å": {"C1–Si(s)": [1.98], "N4–Si(s)": [1.84], "N10–Si(s)": [1.87]}, "own_bonds_Å": {"C1–N4": 1.48, "N4–C5": 1.34, "C5–C6": 1.5, "C5–N10": 1.35, "N10–C11": 1.47}, "bader_charge_e": -1.49, "bader_charges_e": {"C1": -0.28, "N4": -1.4, "C5": 1.0, "C6": 0.02, "N10": -1.36, "C11": 0.31}, "work_function_eV": {"clean": 5.01, "with_it": 3.74}, "largest_move_of_a_slab_atom_Å": 0.2, "wavenumbers_cm-1": "66 99 124 139 194 207 251 269 292 369 395 507 530 560 644 725 849 938 1000 1014 1084 1102 1130 1155 1183 1338 1362 1392 1399 1412 1432 1442 1449 1483 2910 2923 2945 2990 3004 3011 3019 3069", "poses_and_their_eV_above_it_on_the_structures_mesh": [["C to 1 Si; N to 1 Si (×2)", 0.0], ["C to 1 Si; N to 1 Si (×2)", 0.08], ["C to 1 Si; N to 1 Si; N to 1 Ni", 0.46]], "structure_Å": "C1 0.00 0.00 1.74; H2 -0.77 0.07 2.52; H3 0.89 0.58 2.06; N4 0.37 -1.41 1.49; C5 -0.04 -2.42 2.26; C6 -0.46 -2.18 3.68; H7 -0.03 -2.94 4.35; H8 -1.56 -2.25 3.77; H9 -0.13 -1.19 4.03; N10 -0.07 -3.68 1.76; C11 -0.25 -4.80 2.70; H12 -1.22 -4.77 3.20; H13 -0.19 -5.74 2.12; H14 0.56 -4.82 3.44; Si(s) -0.74 0.83 0.10; Si(s) 1.36 -1.58 -0.06; Si(s) -0.69 -4.04 0.03"}, "run_times": ["a search for a fragment's poses with the learned potential PET-MAD (94 atoms): 696 s on 16 vCPUs (Intel Xeon).", "relaxations with a learned potential, and not DFT (94 atoms): 29 s on one shared H100.", "rev-vdW-DF2 relaxation of a slab, 5 runs (80 to 94 atoms): 40 to 245 s each on 16 vCPUs (AMD EPYC, Intel Xeon).", "rev-vdW-DF2 single point on a slab, with a search for lower electronic states, 3 runs (80 to 94 atoms): 38 to 711 s each on 16 vCPUs (Intel Xeon).", "r²SCAN+rVV10 single point on a slab, with a search for lower electronic states, 2 runs (80 to 94 atoms): 168 to 477 s each on 16 vCPUs (AMD EPYC, Intel Xeon).", "optB88-vdW single point on a slab, with a search for lower electronic states, 2 runs (80 to 94 atoms): 35 to 164 s each on 16 vCPUs (AMD EPYC, Intel Xeon).", "RPBE single point on a slab, with a search for lower electronic states, 2 runs (80 to 94 atoms): 28 to 38 s each on 16 vCPUs (AMD EPYC).", "rev-vdW-DF2 force constants of an adsorbate by finite differences in the DFT code, 3 runs (94 atoms): 488 to 549 s each on 16 vCPUs (AMD EPYC, Intel Xeon)."]}